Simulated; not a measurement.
{"formula": "Sc2Fe2GeSiC", "space_group": "Cm", "property": "orbital make-up of the electronic states", "method": {"name": "r²SCAN, with Löwdin's projections of the states", "program": "our DFT code", "known_error": "In our tests on 61 crystals, our DFT code and VASP agreed within 0.05 eV on a centre and 1 point on a share nine times in ten, but another choice of orbitals often changes a share by 10 to 60% of itself, and typically moves a centre by 0.1 eV, or by 0.3 for an early metal's d and 0.7 for a metal's p."}, "notes": ["Our DFT code projects the states on free atoms' orbitals, made orthogonal by Löwdin's method, and our own script averages over energy, so counts and shares are approximate.", "A shell's centre is the mean energy of the middle 80% of its filled states, over all its element's atoms, and its marks are the means around their 10% and 90% points. Its count includes its share of the bonds, so a formally empty shell has one too.", "Energies are from the Fermi level, and states are counted down to −12 eV, or −17 for Sc 3d, Ge 4s, Ge 4p, Si 3p and C 2p. A shell may have gaps between its marks, so its centre is a mean and needn't be a level. Weight in a distant band can pull a mark far out, and the centre too.", "Densities of states are of both spins, and are converged to about 5%, except beside narrow peaks and in dips. Those at the Fermi level are averaged over about 0.1 eV, so beside a steep edge they take in its tail.", "The rest of the states lies in shells that aren't named, such as most elements' outer s, or in no orbital, as between the atoms. Most metals' empty p shells aren't projected on, so their neighbours' counts and shares take in part of that weight.", "The d shell of Sc is wide enough to take in part of the neighbours' states, so its weight in the filled states and at the Fermi level can be too high.", "The remaining notes are on the crystal's structure and ground state.", "r²SCAN puts the magnetic metals Cr, Fe and Co too low in energy beside many of their compounds, so one that has been made can seem unstable, most of all where that element is among its competing phases.", "A non-collinear magnetic order, of which none was calculated, may be lower.", "r²SCAN can give a metal moments that are too large, or that the real one lacks, and can choose the wrong order."], "structure": {"cell": {"a": 10.317, "b": 3.58, "c": 6.657, "beta": 125.09}, "sites": [["Sc", "2a", 0, 0, 0], ["Sc", "2a", 0.1275, 0, 0.56], ["Fe", "2a", 0.359, 0, 0.1916], ["Fe", "2a", 0.7629, 0, 0.3525], ["Ge", "2a", 0.4238, 0, 0.6184], ["Si", "2a", 0.707, 0, 0.9456], ["C", "2a", 0.5623, 0, 0.2775]], "relaxed_in": "r²SCAN", "starting_structure": "a calculated one from the Open Quantum Materials Database"}, "values": {"filled_shells": {"Sc 3d": {"electrons_per_atom": 1.9, "centre_eV": -2.4, "lower_mark_eV": null, "upper_mark_eV": -0.4}, "Fe 3d": {"electrons_per_atom": 6.8, "centre_eV": -2.84, "lower_mark_eV": -4.8, "upper_mark_eV": -0.8}, "Ge 4s": {"electrons_per_atom": 1.4, "centre_eV": -9.4, "lower_mark_eV": -10.9, "upper_mark_eV": -5.0}, "Ge 4p": {"electrons_per_atom": 3.2, "centre_eV": -3.42, "lower_mark_eV": -6.4, "upper_mark_eV": -1.0}, "Si 3p": {"electrons_per_atom": 3.2, "centre_eV": -3.46, "lower_mark_eV": -6.5, "upper_mark_eV": -1.1}, "C 2p": {"electrons_per_atom": 3.4, "centre_eV": -3.72, "lower_mark_eV": -5.2, "upper_mark_eV": -1.3}}, "states_at_the_fermi_level_per_eV_per_atom": 0.39, "mean_states_per_eV_per_atom_in_ranges_from_the_fermi_level": {"−1.5 to 0 eV": 0.56, "−0.3 to 0 eV": 0.5, "0 to 0.3 eV": 0.31, "0 to 1.5 eV": 0.58}, "shares_at_the_fermi_level_percent": {"Fe 3d": 36, "Sc 3d": 35, "Ge 4p": 8, "Si 3p": 8, "C 2p": 5, "the rest": 6}, "states_at_the_fermi_level_per_eV_per_atom_of_its_element": {"Sc 3d": 0.48, "Fe 3d": 0.5, "Ge 4s": 0.013, "Ge 4p": 0.23, "Si 3p": 0.22, "C 2p": 0.14}}, "ground_state": {"method": "r²SCAN", "program": "our DFT code", "energy_above_hull_meV_per_atom": 9, "magnetic_order": "antiferromagnetic"}, "notes_on_the_results": {"notes": ["Part of Sc 3d lies far down, among the s bands, which pull its lower mark down to −7.5 eV, so that isn't given as a value.", "Within 1.5 eV of the Fermi level the density of states, per eV and atom and averaged over about 0.1 eV, is highest (0.89) at +1.15 eV. Within 1.5 eV of the Fermi level it is lowest (0.30) at +0.20 eV."]}, "run_times": {"this_property": ["Our DFT code, r²SCAN single point with density of states (14 atoms, 400 k-points, 2,527-point k-mesh for the density of states, spin-polarised): 5.3 min on 16 vCPUs (AMD EPYC)."]}}